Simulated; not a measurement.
{"formula": "V2Ni3Pt4", "space_group": "C2/m", "property": "plasma frequency and Fermi velocity", "method": {"name": "r²SCAN", "program": "The DFT code and BoltzTraP2 26.3.1", "known_error": "In our tests on 28 metals, its plasma frequencies missed the measured ones by 13% in the median and were mostly too high, most of all in the magnets Fe and FeSn, at 1.7 and 2.6 times the measured."}, "notes": ["BoltzTraP2 interpolated the bands from 1214 irreducible k-points. The sums over the Fermi surface are at 300 K, without spin–orbit coupling. The plasma frequency is Drude's, unscreened. All electrons are taken to have one mean free path λ, which isn't calculated. Correlations that make electrons heavier are left out."], "values": {"plasma_frequency_eV": 3.37, "rms_fermi_velocity_1e5_m_per_s": 2.65, "resistivity_times_mean_free_path_1e-16_ohm_m2": 12.4, "lowest_plasma_frequency_eV": 2.76, "highest_plasma_frequency_eV": 3.71, "resistivity_times_mean_free_path_along_best_axis_1e-16_ohm_m2": 10.4, "resistivity_times_mean_free_path_along_worst_axis_1e-16_ohm_m2": 18.4}, "structure": {"cell": {"a": 8.365, "b": 3.761, "c": 7.862, "beta": 107.6}, "sites": [["V", "4i", 0.3273, 0, 0.7667], ["Ni", "2a", 0, 0, 0], ["Ni", "4i", 0.3314, 0, 0.45], ["Pt", "4i", 0.0104, 0, 0.3335], ["Pt", "4i", 0.3347, 0, 0.1115]], "relaxed_in": "r²SCAN", "starting_structure": "a calculated one from the Alexandria database"}, "ground_state": {"method": "r²SCAN", "program": "dft", "energy_above_hull_meV_per_atom": 32, "magnetic_order": "none"}, "notes_on_the_results": {"notes": ["The plasma frequency is 3.71 eV along c, 3.56 along b and 2.76 normal to the bc plane, with a root mean square of 3.37. On their own k-mesh, these sums have 0.81 states per eV and atom at the Fermi level.", "The resistivity times λ is 10.4 × 10⁻¹⁶ Ω m² at 3° from c, 10.9 along b and 18.4 at 3° from the normal to the bc plane, with a harmonic mean of 12.4."]}, "run_times": {"this_property": ["r²SCAN single point with band energies, 5 runs (9 atoms, 384 k-points): from 11 s (bands at 163 k-points) to 28 s (bands at 1,214 k-points) on 16 vCPUs (AMD EPYC), summing to 82 s.", "BoltzTraP2, band interpolation and Boltzmann transport, 3 runs (9 atoms, 7 bands): from 5 s (163 irreducible k-points) to 11 s (1,214 irreducible k-points) on 4 vCPUs (AMD EPYC), summing to 22 s.", "Together these used 23 vCPU-minutes."]}}